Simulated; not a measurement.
{"formula": "CaCu2SnS4", "space_group": "I-42m", "property": "effective masses", "method": {"name": "r²SCAN without spin–orbit coupling or phonons, as the bare bands' conductivity masses, averaged over each edge's carriers at 300 K", "program": "The DFT code and BoltzTraP2 26.3.1"}, "notes": ["A carrier's mass is the harmonic mean over directions.", "The distance to the next band is the least at one k-point, among the states within 0.1 eV of the edge.", "The remaining notes are on the crystal's structure and ground state.", "r²SCAN puts Cu's and Ag's filled d levels too high, so such a compound's gap is typically 0.6 to 1.1 eV too narrow, and can close."], "caution": "Some of these results are doubtful; see the notes after them.", "values": {"electron_mass_mₑ": 0.27, "electron_masses_by_direction_mₑ": {"in the ab plane": 0.3, "along c": 0.22}, "electron_density_of_states_mass_mₑ": 0.25, "effective_density_of_conduction_states_at_300_K_per_cm3": 3.2e+18, "conduction_bottom_at": "Γ", "distance_to_the_next_conduction_band_eV": 1.14, "hole_mass_mₑ": 1.1, "hole_masses_by_direction_mₑ": {"in the ab plane": 1.4, "along c": 0.76}, "hole_density_of_states_mass_mₑ": 1.8, "effective_density_of_valence_states_at_300_K_per_cm3": 5.9e+19, "valence_top_at": "Γ", "distance_to_the_next_valence_band_eV": 0.08}, "structure": {"cell": {"a": 5.885, "c": 10.251}, "sites": [["Ca", "2a", 0, 0, 0], ["Cu", "4d", 0, 0.5, 0.25], ["Sn", "2b", 0, 0, 0.5], ["S", "8i", 0.2279, 0.2279, 0.3539]], "relaxed_in": "r²SCAN", "starting_structure": "a calculated one from the Alexandria database"}, "ground_state": {"method": "r²SCAN", "program": "dft", "energy_above_hull_meV_per_atom": 93, "magnetic_order": "none"}, "notes_on_the_results": {"notes": ["The gap of these bands, 0.98 eV, is well under HSE06's with spin–orbit coupling, 1.85, so a light band's mass is probably too light."], "on_the_method": {"known_error": "These bands' gap is far from HSE06's, which our tests don't cover, and a light band's mass can then be off by a factor of two or more."}}, "run_times": {"this_property": ["r²SCAN single point with band energies, 2 runs (8 atoms, 147 k-points): 13 s (bands at 38 k-points) and 15 s (bands at 39 k-points) on 4 vCPUs (AMD EPYC).", "r²SCAN single point with band energies, 4 runs (8 atoms, 147 k-points): from 12 s (bands at 182 k-points) to 19 s (bands at 320 k-points) on 16 vCPUs (AMD EPYC), summing to 58 s.", "BoltzTraP2, band interpolation and Boltzmann transport (8 atoms, 4 bands, 411 irreducible k-points): 20 s on 4 vCPUs (AMD EPYC).", "Together these used 19 vCPU-minutes."]}}